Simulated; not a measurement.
{"formula": "AgCuInGaTe4", "space_group": "I-4", "property": "band gap under pressure", "method": {"name": "r²SCAN+rVV10, from cells of slightly less and more volume with the shape and atoms relaxed, at 0 K", "program": "dft", "known_error": "In our tests of r²SCAN on nine mostly stiff crystals without moments, the gap's dE/d ln V was on average 1.0 eV from the measured one and its dE/dP 7 meV per GPa, though a soft crystal's error per GPa can be many times that."}, "notes": ["The slopes leave out spin–orbit coupling, which can change them.", "The remaining notes are on the crystal's structure and ground state.", "r²SCAN+rVV10 puts Cu's and Ag's filled d levels too high, so such a compound's gap is typically 0.6 to 1.1 eV too narrow, and can close.", "With spin–orbit coupling a gap in r²SCAN+rVV10 is usually too narrow, so it needn't be nearer the real one than the gap without."], "values": {"gap_slope_with_pressure_meV_per_GPa": 69.6, "gap_slope_with_log_volume_eV": -3.54, "least_direct_gap_slope_with_log_volume_eV": -3.54, "hydrostatic_bulk_modulus_GPa": 50.8}, "structure": {"cell": {"a": 6.258, "c": 12.247}, "sites": [["Ag", "2a", 0, 0, 0], ["Cu", "2c", 0, 0.5, 0.25], ["In", "2d", 0, 0.5, 0.75], ["Ga", "2b", 0, 0, 0.5], ["Te", "8g", 0.224, 0.2581, 0.3744]], "relaxed_in": "r²SCAN+rVV10", "starting_structure": "a calculated one from the Materials Project"}, "ground_state": {"method": "r²SCAN+rVV10", "program": "dft", "energy_above_hull_meV_per_atom": 5, "band_gap_eV": 0.57, "band_gap_with_spin_orbit_eV": 0.4, "magnetic_order": "none"}, "notes_on_the_results": {"notes": ["With 2% less and more volume (steps of 0.02 in ln V), and the shape and atoms relaxed, the pressure changes by +1.07 and −0.97 GPa, which is a bulk modulus of 50.8 GPa. Each 1% of volume changes a by 0.33% and c by 0.35%.", "The r²SCAN+rVV10 gap changes by +72 meV when squeezed and by −70 meV when stretched, so dE/d ln V is −3.54 eV and dE/dP is 69.6 meV per GPa.", "The gap stays direct, so the least direct gap has nearly the same slope."]}, "run_times": {"this_property": ["r²SCAN+rVV10 relaxation in a fixed cell, 5 runs (8 atoms, 144 k-points): from 20 s (1 step) to 37 s (3 steps) on 16 vCPUs, summing to 2.4 min.", "r²SCAN+rVV10 single point with band energies, 3 runs (8 atoms, 5×5×5 k-mesh, bands at 37 k-points): 28 to 70 s each on 4 vCPUs (AMD EPYC), summing to 2.4 min.", "Together these used 48 vCPU-minutes."]}}